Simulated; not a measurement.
{"formula": "Ca2RhSn2", "space_group": "C2/m", "property": "Mössbauer parameters", "of": {"nucleus": "119Sn"}, "method": {"name": "r²SCAN", "program": "dft", "known_error": "In our tests its isomer shifts missed 27 measured ones by 0.12 mm/s on average, and its splittings were typically a quarter off, and too large for tin(II)."}, "notes": ["The parameters are for atoms at rest. Velocities are for the γ ray of 23.87 keV. The splitting has the sign of eQVzz, for the excited level's tabulated quadrupole moment Q of −132 mb (Stone, IAEA, INDC(NDS)-0833, 2021). A site's number counts its element's sites in the structure's order.", "The isomer shift is against CaSnO₃ or SnO₂, from the density at the nucleus by a straight line that is fitted to the measured shifts of 27 sites. How well it ranks similar crystals hasn't been tested.", "Spin–orbit coupling is left out, which can move the gradients at and beside Sn. In our tests it moved some heavy elements' by next to nothing, and Bi's in Bi₂Se₃ by over half."], "structure": {"cell": {"a": 11.154, "b": 4.612, "c": 11.119, "beta": 117.01}, "sites": [["Ca", "4i", 0.004, 0, 0.1696], ["Ca", "4i", 0.186, 0, 0.6126], ["Rh", "4i", 0.28, 0, 0.1533], ["Sn", "4i", 0.3369, 0, 0.9411], ["Sn", "4i", 0.4839, 0, 0.6234]], "relaxed_in": "r²SCAN", "starting_structure": "a calculated one from the Open Quantum Materials Database"}, "values": {"sites": {"Sn1": {"isomer_shift_mm_per_s": 1.9, "quadrupole_splitting_mm_per_s": 1.41, "Vzz_1e21_V_per_m2": -15.8, "asymmetry": 0.7, "Vzz_axis": "along b"}, "Sn2": {"isomer_shift_mm_per_s": 1.91, "quadrupole_splitting_mm_per_s": -1.06, "Vzz_1e21_V_per_m2": 12.6, "asymmetry": 0.32, "Vzz_axis": "towards a neighbouring Sn"}}, "mean_isomer_shift_mm_per_s": 1.9}, "ground_state": {"method": "r²SCAN", "program": "dft", "energy_above_hull_meV_per_atom": 11, "magnetic_order": "none"}, "notes_on_the_results": {"notes": ["By Löwdin's projections, Sn1's valence shell holds 1.43 s and 2.88 p electrons, of which the p orbital along the axis of Vzz holds 1.04 electrons, and the two across it 0.92 each on average; Sn2's valence shell holds 1.42 s and 3.25 p electrons, of which the p orbital along the axis of Vzz holds 0.92 electrons, and the two across it 1.16 each on average. These counts move charge from anions to cations, so they compare only between sites with like neighbours, and to about 0.03 electron. In our tests such counts followed large changes of a gradient, but not always those of about 10%. In a few test crystals an s electron was worth about +3.6 mm/s of shift, and a p electron −0.4."]}, "run_times": {"this_property": ["r²SCAN single point with electric field gradients, 2 runs (10 atoms): 30 s (882 k-points) and 40 s (1,620 k-points) on 16 vCPUs (AMD EPYC).", "r²SCAN single point (10 atoms, 450 k-points): 21 s on 16 vCPUs (AMD EPYC).", "Together these used 24 vCPU-minutes."]}}